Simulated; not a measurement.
{"step": "CH3OH* → CH3O* + H*", "face": "NiAl(110)", "about": "Part of a network of reactions for the thermal atomic layer deposition of NiAl on itself. The slab was cut from the crystal at rev-vdW-DF2's lattice (a = 2.881 Å), and is 6.2 Å thick, with its lowest 50% of atoms held and Al and Ni outermost. In rev-vdW-DF2 it had the lowest surface energy of 8 endings of 5 low-index faces that aren't polar, each in its smallest cell, at chemical potentials midway between those of the film's equilibria with its two neighbouring solids. In rev-vdW-DF2's tests of this slab with Cl, CO and an adatom, a finer k-mesh than the energies' moved an energy of adsorption by up to 0.02 eV (1.2%), a wider cell (where the site was the same) by 0.01 eV (1.1%), and more held layers by 0.04 eV (2.9%), where the percentages are of those energies' mean size.", "method": "Plane-wave PAW DFT in our DFT code. rev-vdW-DF2 made the structures and vibrations, from starts that learned potentials proposed, and r²SCAN+rVV10, optB88-vdW and RPBE are single points on those structures. optB88-vdW is close kin to rev-vdW-DF2, so their agreement shows little, and RPBE has no dispersion, so it binds large fragments too weakly. A star marks what is adsorbed. Each fragment is alone in its cell on a clean face, where a film that grows is crowded and rough. Energies are electronic, with no zero-point energy unless they say so. The slab is Al32Ni32, with its lowest 32 atoms held, in a cell of 0.94 nm² by 22.5 Å, with a dipole correction. Its k-mesh is 2×2 shifted for structures and 3×3 for energies, which are extrapolated from a Gaussian smearing of 0.2 eV. Each energy had a search for lower electronic states. rev-vdW-DF2's also tested for a magnet, and the other methods have spin only where it found one. Wavenumbers are with the slab held still, so by the reduced mass the stretch of a bond to one of its atoms is too low, by up to about half where that atom is much the lighter. Reactants and products are each at their lowest found, and apart, from runs that aren't among those timed here. Free molecules and solids were relaxed in rev-vdW-DF2 too, in cells and meshes of their own, and each method has one cutoff for them and the slab. Atoms count as bonded within 1.22 times the sum of their covalent radii plus 0.1 Å, and hollows of different stacking aren't told apart.", "search": "The learned potential PET-MAD began 18 scans and 40 guesses with the bonds half made, and refined the lowest, which it also tried at 24 other places. Another learned potential climbed from 32 copies of the lowest tops. DFT tried 4 of the lowest paths, and a lower one may exist. Moves between sites and conformers are taken to be faster than the step. One calculator jumped between all these structures, which is the likely cause of any warning on its trajectory's energy.", "known_errors": ["Against 15 barriers of small molecules on Ru, Rh, Ir and NiAl, derived from measurements (three are those of functionals that match molecular beams, one of them RPBE), the mean absolute error was 0.41 eV (46% of the mean size) in rev-vdW-DF2, 0.50 (55%) in r²SCAN+rVV10, 0.35 (39%) in optB88-vdW and 0.16 (18%) in RPBE. On average rev-vdW-DF2 put the 7 from the gas 0.56 eV (77%) too low, the 5 splittings on the surface 0.29 eV (31%) too low and the 3 recombinations 0.28 eV (22%) too high. In rev-vdW-DF2, 29 differences between them of over 0.2 eV (0.87 on average) were 58% off, and 86% had the right sign. So rev-vdW-DF2 missed our pass mark (0.2 eV and 25%, with differences under 50% off and 85% right in sign). RPBE met it. Trends between faces are barely tested. No measured case had a halogen, a precursor or a large ligand, or was on Mo or a silicide.", "A random 162 steps were searched again on PET-MAD alone, about three times as hard and from another seed. In rev-vdW-DF2 its top was over 0.1 eV lower (about 14% of a typical barrier) in 24, and that much higher in 11. Only 10 of the lower ones were converged saddles that lead to the products, and those were at most 0.5 eV lower.", "As a test of the program alone, VASP made r²SCAN+rVV10 single points on the same structures for 1099 steps of smaller fragments without spin. Its barriers differed from our DFT code's by a mean 0.004 eV (0.6% of their mean size), and by at most 0.03."], "outcome": "The top is a saddle that was converged on DFT's forces, with a negative curvature along its mode. DFT relaxations from its two sides gave the structures before and after it. Those could stop at 0.05 eV/Å, so either may be a shelf and no true minimum.", "top_above_the_reactants_eV": {"rev-vdW-DF2": 0.53, "r²SCAN+rVV10": 0.58, "optB88-vdW": 0.53, "RPBE": 0.66, "range": "0.13 eV, 23% of their mean size (0.05 eV without RPBE)"}, "top_above_the_free_molecule_eV": {"rev-vdW-DF2": -0.18, "r²SCAN+rVV10": -0.24, "optB88-vdW": -0.22, "RPBE": 0.45, "range": "0.69 eV, 253% of their mean size (0.06 eV without RPBE)", "signs": "differ, but only by RPBE's"}, "reaction_energy_eV": {"rev-vdW-DF2": -0.56, "r²SCAN+rVV10": -0.68, "optB88-vdW": -0.57, "RPBE": -0.27, "range": "0.41 eV, 79% of their mean size (0.12 eV without RPBE)", "signs": "agree"}, "rates": {"about": "By transition-state theory, at kT/h over the highest in free energy of the top and the two sides, with no tunnelling, diffusion or count of equivalent paths. Where two fragments meet, a constant is per site, and is to be multiplied by both coverages. The adsorbate's atoms vibrate harmonically on a rigid slab, with imaginary modes and those under 50 cm⁻¹ raised to that, which understates the entropy of what is loosely bound.", "°C": [200, 300, 400], "forward": {"rev-vdW-DF2_zero_point_change_to_the_top_eV": -0.2, "rev-vdW-DF2_prefactor_over_the_top_at_300_°C_per_s": "1.7e+12", "log10_rate_constant_per_s": {"rev-vdW-DF2": [8.7, 9.3, 9.8], "r²SCAN+rVV10": [8.2, 8.9, 9.4], "optB88-vdW": [8.6, 9.3, 9.8], "RPBE": [7.3, 8.2, 8.8], "range": [1.4, 1.1, 1.0], "range_without_RPBE": [0.5, 0.4, 0.4]}}, "backward": {"rev-vdW-DF2_zero_point_change_to_the_top_eV": -0.06, "rev-vdW-DF2_prefactor_over_the_top_at_300_°C_per_s": "1.2e+13", "log10_rate_constant_per_s": {"rev-vdW-DF2": [2.1, 4.0, 5.4], "r²SCAN+rVV10": [0.2, 2.5, 4.1], "optB88-vdW": [1.9, 3.9, 5.3], "RPBE": [3.7, 5.4, 6.6], "range": [3.5, 2.9, 2.5], "range_without_RPBE": [1.9, 1.5, 1.3]}}, "from_the_gas": {"about": "Of an ideal gas that is trapped at every collision, and then either leaves or takes this step, on 15 sites a nm².", "collisions_per_site_and_s_at_10_Pa": [14000.0, 13000.0, 12000.0], "log10_chance_per_collision": {"rev-vdW-DF2": [-0.4, -0.8, -1.1], "r²SCAN+rVV10": [-0.2, -0.5, -0.7], "optB88-vdW": [-0.3, -0.6, -0.8], "RPBE": [-7.0, -6.3, -5.8], "range": [6.8, 5.8, 5.1], "range_without_RPBE": [0.2, 0.3, 0.4]}}}, "in_rev-vdW-DF2": {"apart": {"CH3OH*": "O to 1 Al", "CH3O*": "O to 2 Al and 1 Ni", "H*": "H to 1 Al and 2 Ni"}, "along_the_path": {"before": {"eV_against_the_top_on_the_structures_mesh": -0.52, "parting_O5–H6_Å": 0.98, "bonded": "O to 1 Al"}, "top": {"eV_against_the_top_on_the_structures_mesh": 0.0, "parting_O5–H6_Å": 1.41, "bonded": "O to 1 Al; H to 1 Ni"}, "after": {"eV_against_the_top_on_the_structures_mesh": -0.94, "parting_O5–H6_Å": 2.86, "bonded": "O to 2 Al; H to 1 Al and 1 Ni"}}, "at_the_top": {"bonds_to_the_slab_Å": {"O5–Al(s)": [1.86], "H6–Ni(s)": [1.66]}, "own_bonds_Å": {"C1–H2": 1.1, "C1–H3": 1.1, "C1–H4": 1.11, "C1–O5": 1.43}, "bader_charge_e": -0.57, "bader_charges_e": {"C1": 0.47, "H2": 0.02, "H3": 0.02, "H4": 0.01, "O5": -1.2, "H6": 0.11}, "work_function_eV": {"clean": 4.89, "with_it": 4.55}, "d_band_centre_of_the_bonded_atoms_when_clean_eV": -1.53, "largest_move_of_a_slab_atom_Å": 0.18, "wavenumbers_cm-1": "818i 69 93 127 187 271 418 607 993 1029 1126 1142 1406 1428 1436 2888 2970 3014", "structure_Å": "C1 0.00 0.00 2.94; H2 -0.45 -0.38 3.87; H3 1.05 0.27 3.13; H4 -0.54 0.91 2.61; O5 -0.05 -1.02 1.94; H6 -1.29 -1.08 1.26; Al(s) 0.50 -0.85 0.17; Ni(s) -2.10 -0.86 -0.17"}}, "notes": ["No barrier was sought between the gas and its adsorbed state."], "run_times": ["a search for a fragment's poses with the learned potential PET-MAD (70 atoms): 117 s on 16 vCPUs (AMD EPYC).", "a search for a step's saddles with the learned potential PET-MAD (70 atoms): 1,498 s on 16 vCPUs (AMD EPYC).", "rev-vdW-DF2 search for a saddle and its ends in our DFT code, with the learned potential PET-MAD choosing the steps, 2 runs (70 atoms): 585 to 690 s each on 16 vCPUs (AMD EPYC).", "rev-vdW-DF2 relaxation of a slab in our DFT code (64 atoms): 23 s on 16 vCPUs (AMD EPYC).", "rev-vdW-DF2 single point on a slab in our DFT code, with a search for lower electronic states, 3 runs (64 to 70 atoms): 11 to 214 s each on 16 vCPUs (AMD EPYC).", "r²SCAN+rVV10 single point on a slab in our DFT code, with a search for lower electronic states, 2 runs (64 to 70 atoms): 71 to 109 s each on 16 vCPUs (AMD EPYC).", "optB88-vdW single point on a slab in our DFT code, with a search for lower electronic states, 2 runs (64 to 70 atoms): 18 to 42 s each on 16 vCPUs (AMD EPYC).", "RPBE single point on a slab in our DFT code, with a search for lower electronic states, 2 runs (64 to 70 atoms): 17 to 42 s each on 16 vCPUs (AMD EPYC).", "searches for saddles and their ends with a learned potential, and not DFT (70 atoms): 6 s on one shared H100.", "rev-vdW-DF2 force constants of an adsorbate by finite differences in our DFT code (70 atoms): 379 s on 16 vCPUs (AMD EPYC)."]}